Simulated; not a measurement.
{"material": "amorphous SiO₂/largely crystalline HfO₂ with an oxide layer of 50% Na and 50% Zr", "family": "dipole layers between amorphous silica and largely crystalline hafnia", "design": {"dopant": "Zr", "codopant": "Na", "share": 50}, "added_cations_1e14_per_cm2": {"Na": 3.63, "Zr": 3.63}, "method": "Learned potentials made this structure. NEP89 quenched the two films, and PET-MAD relaxed them, and then, with every mass set to 25 u, melted the middle of the stack at 5000 K, held it at 3200 K for 4.5 ps, cooled it to 1400 K in 9 ps and then to 100 K, and relaxed it. r²SCAN at 500 eV (PAW, Γ point, dipole correction) then relaxed it for up to 12 steps, towards 0.12 eV/Å. Atoms tagged 0 stayed where the potentials put them, and those tagged 2 moved as one body. The undoped stacks' and crystalline oxides' values were calculated beforehand in the DFT code, with the same PAW files. A threshold shift is the vacuum step of a blank, which is the same stack with a layer of HfO₂, less this stack's.", "check_against_measurements": "This method missed its check: for six elements, differences between mean shifts were 0.32 V off, where 0.25 was allowed and predicting no change gives 0.44. That supports a large change's direction, and not its size. The other quantities are unchecked. No measured shift was compared for Na. No measured shift was compared for Zr.", "limits": "There is no silicon channel, gate metal or fixed charge, and the layer was put at the interface by hand. The potentials have no explicit long-range electrostatics. PET-MAD's energies favour large dipoles more than r²SCAN's do, so it probably exaggerates differences between layers. The slab's free faces can set its gap. The melt's height is fixed by an assumed volume for each oxide, which the added thickness mostly repeats.", "note": "This is one small glass. Its step scatters from glass to glass by 0.6 to 1.2 V, depending on the layer, so only the mean of many is a prediction. A state's shares are as the DFT code divides it among the atoms, and another division would give other shares.", "zero_of_the_shifts": "The blank only adds HfO₂ to HfO₂, which should shift nothing, yet its vacuum step lies 0.26 ± 0.05 V from that of the stack with no layer, for an unknown cause. So the zero of these shifts is unsure by about that much, and those from the blank were mostly more negative than the measured ones.", "threshold_shift_of_all_cells_V": {"mean": -0.966, "standard_error": 0.083, "cells": 127, "mean_from_the_stack_with_no_layer": -0.701}, "r2SCAN": {"vacuum_step_hafnia_less_silica_eV": 0.087, "slab_gap_eV": 4.106, "highest_filled_state_shares": {"O": 0.95, "Si": 0.0, "Hf": 0.05, "Zr": 0.0, "Na": 0.0}, "lowest_empty_state_shares": {"O": 0.62, "Si": 0.2, "Hf": 0.12, "Zr": 0.02, "Na": 0.03}, "threshold_shift_V": -1.671, "largest_force_left_eV_per_angstrom": 0.085, "dopants": {"Na": {"effective_coordination_number": 5.0, "oxygen_bond_angstrom": 2.435, "share_of_its_oxygens_on_Si": 0.71, "share_of_its_oxygens_on_Hf": 0.52}, "Zr": {"effective_coordination_number": 5.19, "oxygen_bond_angstrom": 2.075, "share_of_its_oxygens_on_Si": 0.18, "share_of_its_oxygens_on_Hf": 0.86}}, "Si_O_Si_bridges": 43, "oxygens_on_one_Si": 10, "O_O_bonds": 0}, "structure_from_the_learned_potentials": {"cell_angstrom": [10.5, 10.5, 29.0], "elements": "O O Si O O O O Si O O O Si O O O Si O Si Si O O O O O O O Si O Si Si O O O Si O O Si O Si O Si O O O O Si O O Si O Si O O O O Si O O Si O O Si Si O O Si Si O Si Si O O O Hf O Hf O Hf Hf Hf Hf Hf O O O O O Hf O O O O O O O Hf O Hf O Hf O Hf O O Hf O Hf O Hf O O O Hf O O O O Hf O O O O O Hf O Hf Hf O O O Hf O Hf O O O O Hf O Hf O O O O O O O Zr Zr O Na Zr O Na O O Na O Zr O O Na", "tags": "011101100111100111110100110110010101000001100110000011000111101100001101111222121222221211121211222122211122121111222122121211211211111122222121111111111111111111", "positions_angstrom": [[8.967, 6.445, 8.495], [5.98, 1.648, 15.047], [1.594, 2.906, 12.114], [4.787, 6.866, 10.033], [9.405, 0.626, 8.381], [6.526, 5.258, 11.609], [9.386, 4.633, 10.563], [9.169, 3.607, 6.626], [5.308, 5.463, 5.667], [5.412, 3.53, 13.385], [8.758, 5.417, 12.74], [7.574, 6.413, 12.101], [2.515, 7.178, 11.566], [7.286, 8.563, 8.258], [1.901, 3.538, 7.908], [1.851, 10.407, 11.125], [9.116, 0.441, 11.104], [2.076, 4.354, 9.267], [9.777, 10.389, 9.741], [3.042, 9.726, 10.23], [4.008, 9.13, 7.747], [3.658, 4.657, 9.336], [6.119, 5.39, 8.1], [0.86, 5.498, 9.168], [4.087, 8.538, 16.333], [7.758, 0.463, 13.35], [3.455, 10.267, 8.743], [8.164, 2.771, 12.061], [1.932, 7.988, 12.88], [6.698, 5.622, 6.548], [3.082, 10.198, 5.585], [0.823, 0.02, 9.915], [2.336, 0.606, 7.919], [6.768, 0.28, 14.731], [7.866, 4.524, 6.201], [1.662, 1.348, 11.791], [9.377, 0.523, 6.754], [7.292, 7.122, 6.192], [1.704, 3.716, 6.305], [3.676, 7.601, 5.452], [1.979, 0.696, 6.324], [1.512, 9.441, 12.351], [7.196, 7.398, 13.303], [3.804, 6.419, 7.632], [4.608, 0.813, 9.266], [5.325, 4.208, 11.935], [6.671, 0.852, 10.913], [8.884, 2.026, 6.301], [8.414, 7.812, 9.169], [9.402, 3.874, 8.211], [4.685, 5.792, 8.823], [0.396, 0.261, 6.176], [1.757, 3.654, 10.67], [2.69, 3.163, 13.218], [2.661, 4.949, 5.742], [9.754, 5.168, 9.116], [0.123, 4.007, 5.943], [0.128, 3.509, 12.595], [7.922, 1.177, 11.908], [4.019, 5.166, 11.905], [7.884, 7.313, 10.703], [7.172, 8.71, 6.624], [9.184, 4.013, 12.048], [5.297, 3.074, 10.753], [8.358, 9.813, 6.255], [4.127, 9.036, 6.131], [3.829, 6.07, 6.049], [2.122, 2.226, 5.748], [4.086, 6.731, 11.514], [5.149, 1.448, 10.694], [5.762, 9.239, 5.958], [9.595, 8.803, 9.518], [7.433, 9.588, 19.841], [7.452, 8.854, 17.596], [2.78, 0.427, 14.539], [3.881, 9.338, 22.014], [0.379, 5.457, 23.493], [2.128, 1.501, 23.117], [5.424, 4.186, 15.391], [7.376, 4.094, 22.024], [5.463, 5.408, 19.314], [2.129, 6.754, 23.122], [9.119, 5.504, 21.542], [7.381, 7.902, 23.548], [9.117, 0.253, 21.53], [0.379, 7.9, 23.544], [6.058, 7.255, 18.533], [0.378, 4.091, 22.019], [2.793, 7.96, 14.271], [5.711, 9.909, 17.896], [8.839, 7.227, 18.018], [5.632, 8.224, 21.733], [4.703, 5.928, 15.052], [2.128, 5.503, 21.538], [0.375, 6.825, 19.648], [9.259, 0.523, 19.47], [7.376, 2.649, 23.546], [7.378, 9.34, 22.014], [9.125, 2.978, 21.73], [0.286, 8.26, 18.268], [9.128, 8.224, 21.73], [0.378, 9.339, 22.015], [7.373, 0.207, 23.488], [5.311, 4.218, 17.585], [5.33, 7.758, 14.585], [2.215, 9.135, 18.176], [9.124, 1.503, 23.116], [5.627, 2.977, 21.732], [2.167, 0.378, 19.339], [5.63, 5.506, 21.54], [3.826, 4.248, 19.853], [0.315, 4.319, 19.928], [8.305, 5.925, 16.332], [4.002, 9.581, 19.924], [3.88, 0.204, 23.487], [2.13, 2.974, 21.727], [0.379, 2.647, 23.539], [1.213, 6.976, 15.441], [5.626, 0.254, 21.528], [3.879, 7.898, 23.544], [6.976, 7.544, 16.01], [2.129, 8.224, 21.73], [7.31, 4.702, 19.861], [5.63, 6.753, 23.126], [9.86, 6.415, 15.352], [1.968, 5.462, 19.276], [5.626, 1.5, 23.117], [7.546, 1.597, 19.073], [1.453, 6.631, 17.386], [0.37, 0.206, 23.486], [4.306, 8.335, 18.368], [5.635, 9.743, 14.202], [2.545, 9.854, 16.118], [0.487, 1.461, 19.238], [4.023, 1.59, 19.313], [0.393, 9.526, 19.915], [7.375, 5.457, 23.504], [9.127, 6.754, 23.126], [3.875, 2.646, 23.546], [3.879, 4.09, 22.02], [2.126, 0.251, 21.534], [3.665, 6.655, 19.197], [3.878, 5.456, 23.496], [2.072, 4.1, 17.832], [9.006, 4.622, 17.656], [0.761, 8.812, 16.01], [7.36, 4.411, 15.508], [4.034, 1.763, 13.931], [9.236, 5.482, 19.41], [9.305, 9.753, 17.904], [9.027, 8.538, 14.302], [5.848, 0.597, 19.505], [4.377, 0.983, 12.024], [6.146, 9.272, 11.92], [0.626, 7.196, 13.356], [7.67, 10.144, 15.898], [7.736, 2.838, 17.23], [2.58, 0.985, 17.33], [3.55, 2.93, 17.764], [3.868, 2.922, 15.734], [4.811, 7.664, 12.564], [0.742, 5.793, 11.658]]}, "structure_after_r2SCAN": {"cell_angstrom": [10.5, 10.5, 29.0], "elements": "O O Si O O O O Si O O O Si O O O Si O Si Si O O O O O O O Si O Si Si O O O Si O O Si O Si O Si O O O O Si O O Si O Si O O O O Si O O Si O O Si Si O O Si Si O Si Si O O O Hf O Hf O Hf Hf Hf Hf Hf O O O O O Hf O O O O O O O Hf O Hf O Hf O Hf O O Hf O Hf O Hf O O O Hf O O O O Hf O O O O O Hf O Hf Hf O O O Hf O Hf O O O O Hf O Hf O O O O O O O Zr Zr O Na Zr O Na O O Na O Zr O O Na", "tags": "011101100111100111110100110110010101000001100110000011000111101100001101111222121222221211121211222122211122121111222122121211211211111122222121111111111111111111", "positions_angstrom": [[8.967, 6.445, 8.495], [6.075, 1.569, 15.085], [1.623, 2.869, 12.112], [4.8, 6.852, 10.035], [9.405, 0.626, 8.381], [6.539, 5.244, 11.615], [9.408, 4.609, 10.557], [9.169, 3.607, 6.626], [5.308, 5.463, 5.667], [5.454, 3.431, 13.336], [8.779, 5.397, 12.723], [7.608, 6.395, 12.07], [2.569, 7.181, 11.564], [7.286, 8.563, 8.258], [1.901, 3.538, 7.908], [1.845, 10.377, 11.103], [9.153, 0.436, 11.095], [2.076, 4.348, 9.271], [9.793, 10.381, 9.731], [3.043, 9.698, 10.216], [4.008, 9.13, 7.747], [3.655, 4.658, 9.321], [6.119, 5.39, 8.1], [0.86, 5.498, 9.168], [4.243, 8.358, 16.237], [7.742, 0.418, 13.296], [3.455, 10.267, 8.743], [8.195, 2.748, 12.054], [1.914, 7.972, 12.855], [6.698, 5.622, 6.548], [3.082, 10.198, 5.585], [0.84, 0.014, 9.874], [2.336, 0.606, 7.919], [6.821, 0.186, 14.716], [7.866, 4.524, 6.201], [1.68, 1.319, 11.762], [9.377, 0.523, 6.754], [7.292, 7.122, 6.192], [1.704, 3.716, 6.305], [3.676, 7.601, 5.452], [1.979, 0.696, 6.324], [1.445, 9.399, 12.298], [7.307, 7.418, 13.259], [3.804, 6.419, 7.632], [4.608, 0.813, 9.266], [5.347, 4.173, 11.925], [6.713, 0.865, 10.847], [8.884, 2.026, 6.301], [8.414, 7.812, 9.169], [9.402, 3.874, 8.211], [4.685, 5.792, 8.823], [0.396, 0.261, 6.176], [1.777, 3.631, 10.667], [2.717, 3.102, 13.22], [2.661, 4.949, 5.742], [9.754, 5.168, 9.116], [0.123, 4.007, 5.943], [0.157, 3.482, 12.585], [7.94, 1.157, 11.881], [4.037, 5.13, 11.901], [7.892, 7.289, 10.674], [7.172, 8.71, 6.624], [9.211, 3.991, 12.048], [5.308, 3.072, 10.71], [8.358, 9.813, 6.255], [4.127, 9.036, 6.131], [3.829, 6.07, 6.049], [2.122, 2.226, 5.748], [4.13, 6.702, 11.537], [5.182, 1.446, 10.676], [5.762, 9.239, 5.958], [9.6, 8.799, 9.501], [7.602, 9.356, 19.734], [7.615, 8.641, 17.554], [2.818, 0.321, 14.484], [4.052, 9.113, 21.907], [0.551, 5.232, 23.387], [2.3, 1.276, 23.01], [5.533, 4.093, 15.352], [7.548, 3.869, 21.917], [5.639, 5.211, 19.228], [2.301, 6.529, 23.015], [9.291, 5.279, 21.436], [7.553, 7.677, 23.442], [9.288, 0.028, 21.424], [0.55, 7.675, 23.438], [6.22, 7.045, 18.419], [0.55, 3.866, 21.912], [2.782, 7.965, 14.233], [5.866, 9.675, 17.809], [9.011, 6.984, 17.923], [5.803, 7.999, 21.626], [4.818, 5.845, 14.958], [2.299, 5.278, 21.432], [0.548, 6.584, 19.531], [9.434, 0.307, 19.368], [7.548, 2.424, 23.44], [7.55, 9.115, 21.907], [9.297, 2.753, 21.624], [0.448, 8.037, 18.177], [9.3, 7.999, 21.623], [0.549, 9.114, 21.909], [7.545, -0.018, 23.382], [5.452, 4.061, 17.482], [5.56, 7.652, 14.584], [2.374, 8.926, 18.058], [9.296, 1.278, 23.01], [5.799, 2.752, 21.626], [2.339, 0.161, 19.232], [5.802, 5.281, 21.434], [4.007, 4.023, 19.736], [0.485, 4.088, 19.823], [8.485, 5.686, 16.254], [4.163, 9.359, 19.818], [4.052, -0.021, 23.38], [2.302, 2.749, 21.621], [0.551, 2.422, 23.433], [1.374, 6.732, 15.371], [5.798, 0.029, 21.422], [4.051, 7.674, 23.438], [7.191, 7.36, 15.923], [2.301, 7.999, 21.623], [7.473, 4.482, 19.769], [5.802, 6.528, 23.02], [10.086, 6.019, 15.287], [2.144, 5.245, 19.186], [5.798, 1.275, 23.01], [7.72, 1.349, 18.914], [1.688, 6.413, 17.291], [0.542, -0.019, 23.38], [4.443, 8.119, 18.269], [5.647, 9.682, 14.205], [2.656, 9.622, 15.999], [0.657, 1.23, 19.125], [4.198, 1.366, 19.232], [0.558, 9.298, 19.807], [7.547, 5.232, 23.398], [9.299, 6.529, 23.019], [4.047, 2.421, 23.44], [4.051, 3.866, 21.914], [2.297, 0.026, 21.427], [3.843, 6.443, 19.134], [4.05, 5.231, 23.389], [2.214, 3.856, 17.767], [9.113, 4.349, 17.558], [0.844, 8.547, 15.98], [7.476, 4.267, 15.351], [4.069, 1.676, 13.941], [9.404, 5.225, 19.305], [9.463, 9.527, 17.806], [9.21, 8.425, 14.329], [6.014, 0.38, 19.4], [4.432, 0.938, 11.998], [6.05, 9.326, 11.931], [0.64, 7.126, 13.309], [7.774, 10.007, 15.818], [7.994, 2.471, 16.901], [2.78, 0.763, 17.236], [3.712, 2.729, 17.708], [3.939, 2.85, 15.656], [4.902, 7.587, 12.585], [0.803, 5.748, 11.624]]}, "run_times": ["melt and quench of 2 cells with the learned potential PET-MAD, 64 runs (162 atoms): 2,088 to 6,656 s each on 4 vCPUs (AMD EPYC, Intel Xeon).", "r²SCAN relaxation, 127 runs (162 atoms): 109 to 982 s each on 16 vCPUs (AMD EPYC, Intel Xeon).", "HSE06 single point, 4 runs (162 atoms): 477 to 1,001 s each on 16 vCPUs (AMD EPYC, Intel Xeon)."]}